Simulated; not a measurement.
{"formula": "La2Ti3O9", "space_group": "P-1", "property": "effective masses", "method": {"name": "r²SCAN without spin–orbit coupling or phonons, as the bare bands' conductivity masses, averaged over each edge's carriers at 300 K", "program": "The DFT code and BoltzTraP2 26.3.1", "known_error": "We have no test on bands as narrow as its holes', whose masses depend strongly on the functional, and whose real carriers often hop as small polarons, while in our tests the electrons' masses of 12 semiconductors were 8% off HSE06's."}, "notes": ["A carrier's mass is the harmonic mean over directions.", "The distance to the next band is the least at one k-point, among the states within 0.1 eV of the edge.", "Values are capped at 50 mₑ. A heavier mass is only rough, and the interpolation's noise can make it far too light.", "Coordinates of k are in the reciprocal axes of the conventional cell.", "The remaining notes are on the crystal's structure and ground state.", "In a wide-gap oxide of Ti, V, Nb, Ta, Mo or W, the gap in r²SCAN is typically 0 to 15% below the measured edge of absorption, by our tests."], "caution": "The crystal's structure or ground state is in some doubt; see the notes after the results.", "structure": {"cell": {"a": 5.839, "b": 7.977, "c": 8.858, "alpha": 108.43, "beta": 107.52, "gamma": 90.92}, "sites": [["La", "2i", 0.1206, 0.1924, 0.2147], ["La", "2i", 0.1937, 0.8171, 0.4193], ["Ti", "2i", 0.2378, 0.5218, 0.0058], ["Ti", "2i", 0.343, 0.4946, 0.6566], ["Ti", "2i", 0.424, 0.078, 0.8505], ["O", "2i", 0.005, 0.6703, 0.0555], ["O", "2i", 0.1191, 0.0055, 0.6908], ["O", "2i", 0.1572, 0.5655, 0.7953], ["O", "2i", 0.1448, 0.3072, 0.4988], ["O", "2i", 0.286, 0.9958, 0.0018], ["O", "2i", 0.3457, 0.5408, 0.2395], ["O", "2i", 0.4222, 0.6771, 0.6017], ["O", "2i", 0.4217, 0.9757, 0.3115], ["O", "2i", 0.4449, 0.3241, 0.9324]], "relaxed_in": "r²SCAN", "starting_structure": "a calculated one from the Materials Project"}, "values": {"electron_mass_mₑ": 2.7, "electron_masses_by_direction_mₑ": {"along a": 0.98, "at 3° from the normal to the ac plane": 16, "at 17° from the normal to the ab plane": "over 50"}, "electron_density_of_states_mass_mₑ": 4.9, "effective_density_of_conduction_states_at_300_K_per_cm3": 2.7e+20, "conduction_bottom_at": "zone-boundary point k = (0, 0.5, −0.5)", "distance_to_the_next_conduction_band_eV": 0.29, "hole_mass_mₑ": 4.3, "hole_masses_by_direction_mₑ": {"at 2° from a": 2.3, "at 16° from the normal to the ab plane": 4.5, "at 4° from the normal to the ac plane": 27}, "hole_density_of_states_mass_mₑ": 6.4, "effective_density_of_valence_states_at_300_K_per_cm3": 4.1e+20, "valence_top_at": "zone-boundary point k = (0, 0, 0.5)", "distance_to_the_next_valence_band_eV": 0.05}, "ground_state": {"method": "r²SCAN", "program": "dft", "energy_above_hull_meV_per_atom": 46, "magnetic_order": "none"}, "notes_on_the_results": {"notes": ["Electrons, whose edge lies at the zone-boundary point k = (0, 0.5, −0.5): 0.98 mₑ along a, 15.7 at 3° from the normal to the ac plane and 61 at 17° from the normal to the ab plane, with a harmonic mean of 2.73. Their density-of-states mass, with all bands and valleys, is 4.91 mₑ. At the edge's own wavevector, the next band lies 0.37 eV higher. Among the states within 0.1 eV of the edge, that vertical distance falls to about 0.29 eV.", "The remaining notes are on the crystal's structure and ground state.", "Another structure of this formula, one from the Materials Project in space group C2, lies 16 meV per atom below the crystal."]}, "run_times": {"this_property": ["r²SCAN single point with band energies, 6 runs (28 atoms, 36 k-points): from 11 s (bands at 1 k-point) to 48 s (bands at 262 k-points) on 16 vCPUs (AMD EPYC), summing to 3.1 min.", "BoltzTraP2, band interpolation and Boltzmann transport (28 atoms, 9 bands, 612 irreducible k-points): 10 s on 4 vCPUs (Intel Xeon).", "Together these used 51 vCPU-minutes."]}}